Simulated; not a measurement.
{"formula": "Na4MgNi4O10", "space_group": "P1", "property": "refractive index and optical absorption", "method": {"name": "r²SCAN+U by independent particles, moved to HSE06's gap, without excitons, local fields, phonons or spin–orbit coupling", "program": "dft", "known_error": "We have no test on magnets, and in our tests on 54 other crystals with direct gaps over 1.2 eV, it missed the refractive index measured below the gap by 3% on average."}, "notes": ["HSE06 can hold up moments and open a false gap in a compound that is really a metal, as many with one d electron or a mixed valence are.", "The onsets share the error of HSE06's gap. In our tests on 44 magnetic insulators of 3d metals, HSE06 missed the measured gap, mostly an edge of absorption, by 0.7 eV on average, and was usually too wide.", "Coordinates of k are in the reciprocal axes of the conventional cell.", "The remaining notes are on the crystal's structure and ground state.", "In our tests on oxides, the gap in r²SCAN with a U missed measured ones by 0.5 eV on average, and was about as often too wide as too narrow.", "r²SCAN+U can choose the wrong magnetic order, or give one to a crystal that really has none."], "caution": "Some of these results are doubtful; see the notes after them.", "structure": {"cell": {"a": 4.966, "b": 6.27, "c": 6.96, "alpha": 109.45, "beta": 96.54, "gamma": 104.39}, "sites": [["Na", "1a", 0, 0, 0], ["Na", "1a", 0.1949, 0.4328, 0.4415], ["Na", "1a", 0.5845, 0.1939, 0.2041], ["Na", "1a", 0.787, 0.6286, 0.6313], ["Mg", "1a", 0.3952, 0.3136, 0.8164], ["Ni", "1a", 0.1921, 0.9149, 0.4149], ["Ni", "1a", 0.5918, 0.7105, 0.2171], ["Ni", "1a", 0.7924, 0.1202, 0.6158], ["Ni", "1a", 0.9904, 0.5115, 0.0224], ["O", "1a", 0.0697, 0.4416, 0.7559], ["O", "1a", 0.0843, 0.9928, 0.6731], ["O", "1a", 0.2833, 0.8192, 0.148], ["O", "1a", 0.2966, 0.4114, 0.1118], ["O", "1a", 0.505, 0.8003, 0.4835], ["O", "1a", 0.5048, 0.239, 0.5341], ["O", "1a", 0.7024, 0.6353, 0.9592], ["O", "1a", 0.7303, 0.2123, 0.9125], ["O", "1a", 0.8771, 0.0101, 0.32], ["O", "1a", 0.8776, 0.5833, 0.2837]], "relaxed_in": "r²SCAN+U (U = 2.4 eV on Ni)", "starting_structure": "a calculated one from the Materials Project"}, "values": {"refractive_index_at_long_wavelengths": 2.35, "electronic_permittivity": 5.52, "refractive_index_at_589_nm": 2.73, "refractive_index_at_589_nm_by_polarisation": {"at 30° from b": 2.26, "at 9° from a": 2.83, "at 47° from c": 3.03}, "birefringence_at_long_wavelengths": 0.416, "birefringence_at_589_nm": 0.771, "abbe_number": null, "onset_of_direct_absorption_at_1_per_μm_eV": 2.08, "onset_above_band_gap_eV": 0.19, "onset_of_direct_absorption_at_10_per_μm_eV": 2.4, "direct_absorption_at_589_nm_per_μm": 1.4, "efficiency_of_an_ideal_solar_cell_0.5_μm_thick_by_direct_absorption_percent": 19.6}, "ground_state": {"method": "r²SCAN+U", "program": "dft", "energy_above_hull_meV_per_atom": 11, "magnetic_order": "ferromagnetic", "kind_of_order_is_decided_in_this_method": false}, "notes_on_the_results": {"notes": ["Every transition is moved up by 1.36 eV, which makes the least direct gap 1.96 eV, as in HSE06. The band gap in HSE06 is 1.89 eV, and without phonons nothing is absorbed between the two.", "The transition across r²SCAN+U's least direct gap, at a point near k = (−0.42, 0.48, 0.15), is forbidden or nearly so: its Kane energy 2|p|²/m is under 0.01 eV. No transition at that point up to 3.0 eV higher has a mean Kane energy of 1 eV.", "Some polarisation reaches 1 per μm at 2.03 eV, and at 2.16 eV all of them do, a spread of 0.13 eV. The first polarisation lies at 29° from b and the last at 51° from a, 67° apart.", "Up to 9 eV, the mean ε₂, smoothed by 0.1 eV, has peaks of 1.6 at 2.4 eV and 8.3 at 4.2 eV.", "Light of 589 nm lies above the direct gap, so the index there is the real part of a complex one, which we haven't tested and which can change fast with the wavelength. The mean index doesn't rise from 656 nm to 486, where it is 2.58 and 2.55, so it has no Abbe number.", "Sunlight (AM1.5G) offers 17.2 mA/cm² above the band gap of 1.89 eV, of which a film 500 nm thick on a mirror, with no reflection at its front, absorbs 13.4 by direct transitions. With only the radiative loss of a perfect absorber with that gap, a film's efficiency would be 19.6%. That is as uncertain as the absorption near the edge.", "The shift exceeds the gap that it corrects, so the strength of the absorption near the edge is uncertain. Where that absorption is strong, the index is uncertain too, even at long wavelengths. In a magnet one shift for all transitions is crude, and those within an ion's own shell, which colour many such crystals, are missing.", "The remaining notes are on the crystal's structure and ground state.", "Learned potentials relaxed some other structures of this formula and put them higher, and DFT didn't calculate them, so one may still be lower.", "The magnetic order is undecided, since the lowest states are too close to rank with confidence.", "The gap depends on the order: in r²SCAN+U and on the same k-points, another state, with opposed spins and no net moment, has a gap that is 0.13 eV wider."]}, "run_times": {"this_property": ["HSE06 single point with band energies (19 atoms, 45 k-points, bands at 9 k-points, spin-polarised): 80 s on 16 vCPUs (AMD EPYC).", "r²SCAN+U single point with independent-particle optics (19 atoms, 240 k-points, 157 bands, k·p interpolation between the k-points, spin-polarised): 3.6 min on 16 vCPUs (Intel Xeon).", "r²SCAN+U single point with independent-particle optics (19 atoms, 240 k-points, 1 k-point for the optics, 44 empty bands, spin-polarised): 5.1 min on 16 vCPUs (Intel Xeon).", "Together these used 2.7 vCPU-hours."]}}